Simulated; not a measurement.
{"formula": "InAlN2", "space_group": "I-42d", "property": "infrared spectrum", "method": {"name": "r²SCAN, from the harmonic vibrations at Γ and the Born charges", "program": "dft", "known_error": "In our tests of r²SCAN on 200 measured infrared and Raman lines of 41 crystals, half of the frequencies were within 1.6% and nine in ten within 7%, soft ones worst, but no intensity was compared with a measurement."}, "notes": ["By symmetry, the optical modes are A1 + 3B1, seen in Raman spectra alone; 3B2 + 6E, seen in both Raman and infrared spectra; and 2A2, seen in neither.", "Only a few kinds of bond are examined in naming a mode's motion, so it may also stretch others.", "The lines are at their harmonic, transverse frequencies. Stability away from Γ wasn't calculated. Intensities are areas, averaged over directions and for a mole of the formula as it's written. A relative one has the largest as 100, and is null where symmetry forbids the line. Brackets give the direction of the field that is absorbed. Only the main shares of the kinetic energy are given.", "The remaining notes are on the crystal's structure and ground state.", "The gap in r²SCAN is typically 20 to 30% too narrow, by our tests."], "structure": {"cell": {"a": 4.707, "c": 9.184}, "sites": [["In", "4a", 0, 0, 0], ["Al", "4b", 0, 0, 0.5], ["N", "8d", 0.2985, 0.25, 0.125]], "relaxed_in": "r²SCAN", "starting_structure": "a calculated one from the Alexandria database"}, "values": {"infrared_active_lines": 9, "strongest_line_cm-1": 589, "its_intensity_km_per_mol": 1586, "total_intensity_km_per_mol": 3946, "highest_polar_longitudinal_frequency_cm-1": 795, "lines": [{"frequency_cm-1": 152, "symmetry": "E (⊥ c)", "relative_intensity": 0, "raman_active": true, "kinetic_energy": "In 92%"}, {"frequency_cm-1": 174, "symmetry": "B1", "relative_intensity": null, "raman_active": true, "kinetic_energy": "In 94%"}, {"frequency_cm-1": 224, "symmetry": "B2 (∥ c)", "relative_intensity": 4, "raman_active": true, "kinetic_energy": "Al 48%, In 30%, N 23%"}, {"frequency_cm-1": 294, "symmetry": "E (⊥ c)", "relative_intensity": 9, "raman_active": true, "kinetic_energy": "Al 49%, In 29%, N 22%"}, {"frequency_cm-1": 411, "symmetry": "E (⊥ c)", "relative_intensity": 2, "raman_active": true, "kinetic_energy": "Al 79%, N 16%"}, {"frequency_cm-1": 473, "symmetry": "B1", "relative_intensity": null, "raman_active": true, "kinetic_energy": "Al 83%"}, {"frequency_cm-1": 513, "symmetry": "E (⊥ c)", "relative_intensity": 21, "raman_active": true, "kinetic_energy": "N 93%"}, {"frequency_cm-1": 539, "symmetry": "B2 (∥ c)", "relative_intensity": 49, "raman_active": true, "kinetic_energy": "N 82%, Al 15%"}, {"frequency_cm-1": 576, "symmetry": "A2", "relative_intensity": null, "raman_active": false, "kinetic_energy": "N 100%"}, {"frequency_cm-1": 589, "symmetry": "E (⊥ c)", "relative_intensity": 100, "raman_active": true, "kinetic_energy": "N 67%, Al 32%", "motion": "stretches Al–N"}, {"frequency_cm-1": 599, "symmetry": "A1", "relative_intensity": null, "raman_active": true, "kinetic_energy": "N 100%"}, {"frequency_cm-1": 640, "symmetry": "B1", "relative_intensity": null, "raman_active": true, "kinetic_energy": "N 86%", "motion": "stretches Al–N"}, {"frequency_cm-1": 676, "symmetry": "E (⊥ c)", "relative_intensity": 36, "raman_active": true, "kinetic_energy": "N 79%, Al 21%", "motion": "stretches Al–N"}, {"frequency_cm-1": 697, "symmetry": "A2", "relative_intensity": null, "raman_active": false, "kinetic_energy": "N 100%", "motion": "stretches Al–N"}, {"frequency_cm-1": 702, "symmetry": "B2 (∥ c)", "relative_intensity": 28, "raman_active": true, "kinetic_energy": "N 79%, Al 21%", "motion": "stretches Al–N"}]}, "ground_state": {"method": "r²SCAN", "program": "dft", "energy_above_hull_meV_per_atom": 35, "magnetic_order": "none"}, "notes_on_the_results": {"notes": ["The Born charges, as means over directions and each element's atoms, are 2.84 for In, 2.54 for Al and −2.69 for N.", "The remaining notes are on the crystal's structure and ground state.", "Another structure of this formula, one from the Materials Project in space group Pna2_1, lies 22 meV per atom below the crystal."]}, "run_times": {"this_property": ["r²SCAN DFPT Γ-point phonons, permittivity and Born charges with their ground state (8 atoms, 128 k-points, further k-points of its own for the field's response): 21 s on 16 vCPUs (AMD EPYC)."]}}